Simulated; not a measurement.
{"formula": "BaCa(CO3)2", "space_group": "P321", "property": "point defect", "of": {"defect": "Ba on Ca's site"}, "method": {"name": "r²SCAN supercell at one k-point, searched from several starting structures in PBEsol, relaxed in VASP, given its energies by single points in our DFT code, corrected for its size, and set against HSE06's band edges", "program": "VASP 6.6.1 for the supercells' structures, with our DFT code for their energies, our DFT code for the band edges and the permittivity, and pydefect 0.10.1 for the correction", "known_error": "This sort of defect wasn't checked systematically, but donors' levels deeper than 0.1 eV were 0.4 eV from measured ones on average, and anion vacancies' 0.6 eV; formation energies were 0.5 eV off for Schottky and Frenkel pairs, nearly all in halides, and a like calculation of neutral oxygen vacancies was 0.8 eV off. All those tests but the oxygen vacancies' had VASP's energies for the supercells, and not our DFT code's. The cells weren't relaxed again in our DFT code, which would usually change the energies only slightly."}, "notes": ["Charges from +2 to −2 were calculated, in a supercell of 90 atoms whose images lie 10.6 Å apart. There, at one mean-value k-point, away from Γ, VASP relaxed 16 defect structures with PBEsol, and then, with r²SCAN, the best at each charge that the defect held. A relaxation stops, often at its first step in the second functional, once it is predicted to gain under 4 meV more in the first or 8 meV in the second, and that gain is counted. One that runs out of steps may have up to 50 meV left. The size correction (after Kumagai and Oba) uses a static permittivity of 7.0 to 7.9 by axis.", "O₂ is taken as no richer than at 1000 K and 1 bar, and all else is at 0 K.", "An electron that might trap itself beside it wasn't sought. This Ba has its usual valence at a charge of 0, so at −2 the last electrons may be trapped on the host's atoms beside it. Only the nearest neighbours are listed, so longer bonds may be left out. HSE06 often makes so wide a gap too narrow, by a few tenths of an eV or, in the widest, by over 2 eV, so levels may lie further from one edge or both than is given, and one just inside the true gap may be missed. The edges' error also passes into the formation energies of charged states, and of those with a shallow or localised carrier.", "The remaining notes are on the crystal's structure and ground state.", "The gap in r²SCAN is typically 20 to 30% too narrow, by our tests."], "caution": "Some of these results are doubtful; see the notes after them.", "values": {"host_band_gap_eV": 6.1, "stable_charges": [0], "further_charges_may_be_stable": true, "transition_levels": [], "formation_energy_with_fermi_level_at_valence_band_top_eV": {"0": 0.43}, "formation_energy_with_fermi_level_in_mid_gap_eV": 0.43, "growth_for_these_energies": {"favours_the_defect": "most", "chemical_potentials_from_elements_at_0_K_eV": {"Ba": -5.42, "Ca": -5.34}, "in_equilibrium_with": ["solid BaCO₃ from the Materials Project", "solid CaCO₃ from the Materials Project"]}}, "structure": {"cell": {"a": 8.69, "c": 6.125}, "sites": [["Ba", "3e", 0.3122, 0, 0], ["Ca", "3f", 0.6387, 0, 0.5], ["C", "2c", 0, 0, 0.2656], ["C", "2d", "1/3", "2/3", 0.1833], ["C", "2d", "1/3", "2/3", 0.6439], ["O", "6g", 0.0051, 0.8547, 0.2593], ["O", "6g", 0.1791, 0.6539, 0.1807], ["O", "6g", 0.1902, 0.5139, 0.6401]], "relaxed_in": "r²SCAN", "starting_structure": "a measured one from the Crystallography Open Database"}, "ground_state": {"method": "r²SCAN", "program": "our DFT code", "energy_above_hull_meV_per_atom": 0, "magnetic_order": "none"}, "notes_on_the_results": {"notes": ["Aligned by the mean electrostatic potential, HSE06's valence-band top lies 0.88 eV below r²SCAN's, and its conduction-band bottom 0.47 eV above r²SCAN's, whose gap is 4.75 eV with the supercell's settings. Unless it is said below, a deep level stays put while those edges move, so its depth changes by that edge's shift.", "The formation energies and levels are from single points in our DFT code with r²SCAN, at the same k-point, on the structures that VASP relaxed: the perfect cell's and the defect's at charges of 0, −1 and −2, and also as the trapped hole distorts it. The elements' energies are our DFT code's too, as the chemical potentials are. The structures, the spins, the orbitals that decide which states count and the relaxation that follows a capture are VASP's. So are r²SCAN's own gap and band edges above, and the energy by which the perfect crystal traps a carrier, which therefore compares only roughly with the energies here.", "At a charge of 0, it has 8 O at 2.58 to 2.80 Å and 2 C at 3.12 Å, where Ca had 8 O at 2.37 to 2.58 Å and 2 C at 2.92 Å. At a charge of −2, it has 8 O at 2.57 to 2.77 Å and 2 C at 3.07 Å, where Ca had 8 O at 2.37 to 2.58 Å and 2 C at 2.92 Å. At a charge of +1 the defect has the localised hole. 38% of its orbital is on one O, with 57% in all on two more O nearby. The first O's bond to C, of 1.29 Å, shortens by 0.02 Å, its bond to Ca, of 2.35 Å, lengthens by 0.13 Å, and its 2 bonds to Ba, of 2.82 to 2.90 Å, lengthen by between 0.11 and 0.23 Å.", "The following capture's numbers are only for information, and aren't settled, since the energy of one of its two charges isn't. At a charge of +1 the defect can capture an electron from the conduction-band bottom, which frees 5.16 eV. The atoms then move, by 3.7 amu^½ Å in mass-weighted distance, and give 1.13 eV to phonons, so the emission peaks at 4.03 eV. Of that relaxation, 0.40 eV is the correction for the cell's size, mostly for the ions' polarisation beyond it. The motion and its forces are only those within the cell. By the forces that set off that motion, the phonons' mean energy is 67 meV, and so the Huang–Rhys factor is 17. That makes the band 0.65 eV wide at half its height in the cold, and 0.70 eV at 300 K. The two states' parabolas cross 3.6 eV up, which is the classical barrier to capture without light. Any error in HSE06's gap passes into these energies.", "At a charge of −2, but for the move of the conduction-band bottom to HSE06's, electrons are bound hardly more deeply than in the perfect crystal, if at all, and may lie on the host. So that charge isn't counted. A hole traps itself beside it by 0.89 eV, and in the perfect crystal by 0.83 eV, both by VASP, so the defect hardly binds it, and the energy and levels at a charge of +1 aren't counted. Whether a charge more negative than 0 is stable isn't known, since that turns on an energy that this method can't give.", "A localised carrier's energy is from an orbital of the distorted cell without it, and moves with its band edge from r²SCAN to HSE06.", "Another form of this crystal is 3 meV per atom lower, so this one may be unstable to a distortion that this supercell can't hold.", "At one or more charges, the potentials at the distant atoms, on which the correction for the supercell's size is aligned, disagree among themselves. So that correction is unusually uncertain there, and the values that it's likeliest to spoil aren't given."]}, "run_times": {"this_property": ["Our DFT code, r²SCAN single point (30 atoms, 36 k-points): 22 s on 4 vCPUs (AMD EPYC).", "Our DFT code, HSE06 single point (30 atoms, 18 k-points): 71 s on 16 vCPUs (AMD EPYC).", "Our DFT code, r²SCAN single point with band energies (30 atoms, 60 k-points, bands at 4 k-points): 23 s on 4 vCPUs (AMD EPYC).", "Our DFT code, r²SCAN DFPT Γ-point phonons, permittivity and Born charges with their ground state (30 atoms, 36 k-points, further k-points of its own for the field's response): 93 s on 16 vCPUs (AMD EPYC).", "pydefect, finite-size charge corrections, 22 runs: 2 to 5 s each on 4 vCPUs (Intel Xeon), summing to 52 s.", "Our DFT code, r²SCAN single point, 5 runs (90 atoms, 1 k-point): from 32 s to 1.8 min (spin-polarised, charged cell) on 4 vCPUs (Intel Xeon), summing to 5.1 min.", "Our DFT code, r²SCAN single point with band energies (30 atoms, 60 k-points, bands at 13 k-points): 57 s on 4 vCPUs (Intel Xeon).", "Its runs, timed or not, include those on the perfect crystal, and any on an element, but not those behind its hull of competing phases."]}}